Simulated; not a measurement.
{"formula": "Cu4SnP10", "space_group": "R3m", "property": "spontaneous polarisation and its reversal", "method": {"name": "r²SCAN, with a search for a non-polar structure from which the Berry phase could be followed, at 0 K", "program": "The DFT code, with our own scripts for that search", "known_error": "The search can miss a real ferroelectric, as in our tests it did NaNO₂, which reverses by turning its groups."}, "notes": ["The values leave out spin–orbit coupling."], "values": {"spontaneous_polarisation_μC_per_cm2": null, "switching_barrier_upper_bound_meV_per_atom": null, "polar_well_depth_upper_bound_meV_per_atom": null, "ideal_switching_field_upper_bound_MV_per_cm": null}, "structure": {"cell": {"a": 7.276, "c": 17.762}, "sites": [["Cu", "3a", 0, 0, 0], ["Cu", "9b", 0.1632, 0.8368, 0.2067], ["Sn", "3a", 0, 0, 0.4279], ["P", "3a", 0, 0, 0.873], ["P", "9b", 0.1631, 0.8369, 0.832], ["P", "9b", 0.1647, 0.8353, 0.7092], ["P", "9b", 0.1713, 0.8287, 0.3326]], "relaxed_in": "r²SCAN", "starting_structure": "a calculated one from the Materials Project"}, "ground_state": {"method": "r²SCAN", "program": "dft", "energy_above_hull_meV_per_atom": 0, "magnetic_order": "none"}, "notes_on_the_results": {"notes": ["No polarisation is given. It would be the change from a non-polar structure that lies halfway between the crystal and a copy with its whole polarisation reversed. No such structure was found in the crystal's own cell that the atoms could reach by moving directly, without colliding. A non-polar structure that leads to no such copy may still lie nearby. Each atom is taken straight to a nearby place of its kind in the reversed copy, so routes on which a group turns far, and most on which layers slide, aren't tried.", "The remaining notes are on the crystal's structure and ground state.", "At its size, the gap in r²SCAN is typically 20 to 40% too narrow, by our tests, and can be under half the real one."]}}